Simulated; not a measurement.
{"material": "amorphous Hf₆₆Al₁₉Ti₁₅ oxide", "family": "amorphous high-κ oxides", "design": {"base": "Hf", "second": "Al", "second_percent": 19, "third": "Ti", "third_percent": 15, "fourth": null, "fourth_percent": 0, "nitrogen": 0}, "nominal_atomic_percent": {"Al": 6.54, "Hf": 22.72, "O": 65.58, "Ti": 5.16}, "method": "The learned potential PET-MAD-S 1.6 cooled 6 melts of about 99 atoms (starting temperature 4100 to 4500 K) at 91 to 300 K/ps, with its pressure corrected to DFT's, to 45% of their starting temperature, and then to 300 K in a few ps. r²SCAN+rVV10 then relaxed each glass's atoms and volume at 0 K. Springs kept the hot anions from pairing. So fast a quench leaves more disorder than a real glass has, and the composition may really crystallise or unmix. VASP then calculated the cells in r²SCAN+rVV10 at one k-point, without spin. A cell counts as relaxed if no force is over 0.15 eV/Å. A learned potential proposes how the ions follow a strain or a field, and directions in which it slides are pinned. That can leave one cell's modulus a fifth too high. The moduli are Voigt's averages, an upper bound. Neighbours are counted within 1.32 times the cation's usual distance to its three nearest anions, and their means are over the cations. The mean bond length averages each kind of bond's median. The formation energy is from the elements' crystals and molecules, whose runs had their own cutoff and k-meshes, with no correction. The electrons' responses are plain r²SCAN's. The spectrum is of independent electrons on a finer mesh, with the empty bands raised by HSE06's shift. Tauc's line is fitted where α is 30,000 to 200,000 per cm, and no gap is given where it ends well below the cells' lowest transitions. The index is at 633 nm, from ε∞ in a finite field, with that spectrum's dispersion.", "check_against_measurements": {"summary": "Against measurements on dense films and bulk glasses of oxides and oxynitrides, this method's mean error, and its root-mean-square error in a change, were: density 1% low and 5% (45 cases); Young's modulus 18% low and 21% (29 cases); index 1% high and 3% (34 cases); dielectric constant κ 3% low and 37% (76 cases); Tauc gap 13% low and 23% (31 cases, and 1 with no value). Over amorphous materials of all sorts, they were 1% high and 2% for 50 bond lengths, and 1% high and 13% for 53 coordination numbers. No formation energy or thermal conductivity was compared.", "properties": {"density": {"bar": "met", "least_change_taken_as_resolved": "12%"}, "Young's modulus": {"bar": "missed, with an error in a change of 21% (23% among films), against a bar of 11% and 64% for predicting no change", "least_change_taken_as_resolved": "26%"}, "refractive index": {"bar": "missed, with an error in a change of 4.1% among films, against a bar of 3.5% and 19% for predicting no change", "least_change_taken_as_resolved": "7%"}, "dielectric constant κ": {"bar": "missed, with an error in a change of 37% (45% among films), against a bar of 15% and 90% for predicting no change", "least_change_taken_as_resolved": "57%"}, "Tauc gap": {"bar": "missed, with an error in a change of 23%, against a bar of 9% and 39% for predicting no change", "least_change_taken_as_resolved": "26%"}, "mean bond length": {"bar": "missed, with an error in a change of 2.7% among films, against a bar of 2% and 22% for predicting no change", "least_change_taken_as_resolved": "4%"}, "mean coordination number": {"bar": "missed, with an error in a change of 13% (15% among films), against a bar of 10% and 69% for predicting no change", "least_change_taken_as_resolved": "17%"}}}, "density_g_per_cm3": {"mean": 7.755, "standard_error": 0.056, "cells": 6}, "youngs_modulus_gpa": {"mean": 145.624, "standard_error": 3.131, "cells": 6}, "refractive_index": {"mean": 2.078, "standard_error": 0.006, "cells": 4}, "static_dielectric_constant": {"mean": 18.778, "standard_error": 0.844, "cells": 4}, "tauc_gap_ev": {"mean": 4.345, "standard_error": 0.108, "cells": 4}, "mean_coordination": {"mean": 5.975, "standard_error": 0.045, "cells": 6}, "mean_bond_length_angstrom": {"mean": 2.04, "standard_error": 0.003, "cells": 6}, "formation_energy_ev_per_atom": {"mean": -3.582, "standard_error": 0.005, "cells": 6}, "reuss_lower_bound_on_youngs_modulus_gpa": 118.937, "neighbours": {"Al": {"O": {"number": 4.605, "median_distance_angstrom": 1.81}}, "Hf": {"O": {"number": 6.474, "median_distance_angstrom": 2.107}}, "O": {"Al": {"number": 0.45, "median_distance_angstrom": 1.81}, "Hf": {"number": 2.247, "median_distance_angstrom": 2.107}, "Ti": {"number": 0.437, "median_distance_angstrom": 1.931}}, "Ti": {"O": {"number": 5.484, "median_distance_angstrom": 1.931}}}, "spectrum": {"note": "Near and below the gap it includes the defect states that so fast a quench leaves.", "photon_energy_ev": [3.3, 3.8, 4.3, 4.8, 5.3, 5.8, 6.3, 6.8, 7.3], "epsilon_2": [0.0, 0.0, 0.007, 0.166, 0.686, 1.407, 1.671, 2.235, 3.176]}, "notes_on_the_results": {"remarks": ["1 of the 6 melts showed Bragg peaks at first, and ended amorphous only when cooled again, faster.", "HSE06's highest filled and lowest empty levels at Γ, which may be a defect's, lie 4.26, 4.33, 4.34, 4.62 eV apart in the cells. It puts the six levels on each side of the gap 1.26 eV further apart, on average, than r²SCAN does.", "Tauc's line is fitted to the cells' mean r²SCAN spectrum of independent electrons, raised by that much, where α is 30,000 to 200,000 cm⁻¹. α first reaches 10,000 cm⁻¹ at 4.70 eV and 100,000 cm⁻¹ at 5.45 eV.", "The cells' own indices are 2.085, 2.060, 2.086, 2.080, and those cells' mean density is 7.792 g/cm³."]}, "run_times": ["melt and quench on the learned potential PET-MAD-S 1.6 (with VASP's single points, to correct its pressure), 6 runs (96 to 101 atoms): 4,054 to 19,964 s each on 4 vCPUs (AMD EPYC, Intel Xeon).", "r²SCAN+rVV10 relaxation in VASP, 6 runs (96 to 101 atoms): 464 to 2,108 s each on 16 vCPUs (AMD EPYC, Intel Xeon).", "r²SCAN response to a field in VASP, 4 runs (96 to 101 atoms): 1,129 to 1,856 s each on 16 vCPUs (AMD EPYC).", "r²SCAN+rVV10 force constants in VASP, 4 runs (96 to 101 atoms): 753 to 1,226 s each on 16 vCPUs (AMD EPYC).", "r²SCAN+rVV10 elastic constants in VASP, 6 runs (96 to 101 atoms): 1,473 to 3,619 s each on 16 vCPUs (AMD EPYC).", "HSE06 levels in VASP, 4 runs (96 to 101 atoms): 159 to 281 s each on 16 vCPUs (AMD EPYC, Intel Xeon).", "r²SCAN optical spectrum in VASP, 4 runs (96 to 101 atoms): 527 to 1,198 s each on 16 vCPUs (AMD EPYC)."]}